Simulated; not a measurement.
{"formula": "Pb5Ti5O14", "space_group": "P1", "property": "point defect", "of": {"defect": "C on O's site", "site": ["O", "1a", 0.4219, 0.7766, 0.8882]}, "method": {"name": "HSE06 supercell at one k-point, with the atoms held where r²SCAN left them after a search in PBEsol, and corrected for its size", "program": "VASP 6.6.1, with our DFT code for the band gap and the permittivities, and pydefect 0.10.1 for the correction"}, "notes": ["Charges from 0 to −2 were calculated, in a supercell of 72 atoms whose images lie 9.8 Å apart. There, at one mean-value k-point, away from Γ, VASP relaxed eleven defect structures with PBEsol, and then, with r²SCAN, the best at each charge that the defect held. A relaxation stops, often at its first step in the second functional, once it is predicted to gain under 4 meV more in the first or 8 meV in the second, and that gain is counted. One that runs out of steps may have up to 50 meV left. The size correction (after Kumagai and Oba) uses a static permittivity of 18 to 66 by axis. Of three sites it is on the one that is lowest at a charge of −2, by 0.02 and 0.27 eV in PBEsol. Its other charges were started only there, and on another site its levels may differ. Of the 14 sites that O has, only three were calculated.", "Only the nearest neighbours are listed, so longer bonds may be left out."], "caution": "Some of these results are doubtful; see the notes after them.", "structure": {"cell": {"a": 6.003, "b": 7.093, "c": 8.505, "alpha": 77.42, "beta": 72.6, "gamma": 82.58}, "sites": [["Pb", "1a", 0, 0, 0], ["Pb", "1a", 0.1799, 0.8269, 0.6375], ["Pb", "1a", 0.4112, 0.6271, 0.2199], ["Pb", "1a", 0.6113, 0.429, 0.8156], ["Pb", "1a", 0.8039, 0.2216, 0.4088], ["Ti", "1a", 0.0509, 0.5223, 0.0145], ["Ti", "1a", 0.226, 0.3504, 0.602], ["Ti", "1a", 0.4351, 0.1352, 0.2098], ["Ti", "1a", 0.6155, 0.9598, 0.7982], ["Ti", "1a", 0.8335, 0.7419, 0.4054], ["O", "1a", -0.0089, 0.2037, 0.6751], ["O", "1a", -0.0026, 0.6831, 0.1817], ["O", "1a", 0.0916, 0.5857, 0.4852], ["O", "1a", 0.1903, 0.4918, 0.7851], ["O", "1a", 0.2039, 0.9879, 0.285], ["O", "1a", 0.3009, 0.3761, 0.0868], ["O", "1a", 0.3989, 0.2881, 0.3832], ["O", "1a", 0.4219, 0.7766, 0.8882], ["O", "1a", 0.4803, 0.1863, 0.6861], ["O", "1a", 0.6016, 0.0802, 0.9836], ["O", "1a", 0.6103, 0.5847, 0.4809], ["O", "1a", 0.6917, 0.9776, 0.2868], ["O", "1a", 0.7962, 0.8851, 0.5879], ["O", "1a", 0.7973, 0.3976, 0.0805]], "relaxed_in": "r²SCAN", "starting_structure": "a calculated one from the Alexandria database"}, "values": {"host_band_gap_eV": 1.38, "stable_charges": null, "transition_levels": [{"charges": "0/-2", "above_valence_band_eV": null, "below_conduction_band_eV": null}]}, "ground_state": {"method": "r²SCAN", "program": "our DFT code", "energy_above_hull_meV_per_atom": 104, "magnetic_order": "none"}, "notes_on_the_results": {"notes": ["VASP then ran HSE06 on two of the defect's structures and on the perfect cell, with the atoms held. Those are the states that were stable in r²SCAN or might become so, and the hybrid hasn't tested any other charge. The valence-band top is the perfect cell's highest level, moved by r²SCAN's step from its k-point to the true top, and the gap of 1.4 eV is HSE06's by our DFT code. These values leave out spin–orbit coupling, which widens the ground state's gap by 0.06 eV.", "As the Fermi level rises through the gap, the defect's charge seems to go from 0 to −2. (0/−2) isn't settled: at a charge of −1, not every starting structure settled in the search for a distortion that traps its hole. Whatever that state's energy, the charges 0 and −2 cross 0.64 eV above the valence-band top and 0.74 eV below the conduction-band bottom. The charge of 0 may not be stable at all, since the state at a charge of −1 may lie lower. No positive state was found to be stable in the gap.", "Counting from the valence-band top, the study from r²SCAN's energies, in the same gap, has (0/−2) unsettled at 0.57 eV.", "At a charge of −2, it has 1 Ti at 1.91 Å, where O had 1 Ti at 1.75 Å. At a charge of 0, it has 2 Ti at 1.92 to 2.30 Å, where O had 1 Ti at 1.75 Å, and lies 0.4 Å off the site.", "No run was made at a positive charge, since the search stops where PBEsol shows no level of the defect's own for more holes, so such a state isn't ruled out. Not every starting structure settled in the search for a distortion that traps a hole at a charge of −2, so a lower state at a charge of −1 may have been missed.", "The remaining notes are on the crystal's structure and ground state.", "At its size, the gap in r²SCAN is typically 20 to 40% too narrow, by our tests, and can be under half the real one."], "on_the_method": {"known_error": "Only two deep acceptors' levels were checked, which were 0.06 and 0.13 eV deeper than measured."}}, "run_times": {"this_property": ["Our DFT code, r²SCAN single point (24 atoms, 32 k-points): 29 s on 4 vCPUs (AMD EPYC).", "Our DFT code, r²SCAN single point (24 atoms, 120 k-points): 26 s on 16 vCPUs (AMD EPYC).", "Our DFT code, HSE06 single point with band energies (24 atoms, 48 k-points, bands at 6 k-points): 5.8 min on 32 vCPUs (AMD EPYC).", "Our DFT code, r²SCAN single point with band energies (24 atoms, 60 k-points, bands at 4 k-points): 18 s on 16 vCPUs (AMD EPYC).", "Our DFT code, r²SCAN DFPT Γ-point phonons, permittivity and Born charges with their ground state (24 atoms, 75 k-points, further k-points of its own for the field's response): 4.3 min on 16 vCPUs (AMD EPYC).", "pydefect, finite-size charge corrections, 16 runs: 2 to 3 s each on 4 vCPUs, summing to 36 s.", "Its runs, timed or not, include those on the perfect crystal, and the semilocal search for the defect's structures."]}}